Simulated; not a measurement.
{"formula": "KThSb2Se6", "space_group": "P2_1/c", "property": "Bader charges", "method": {"name": "r²SCAN+rVV10, with Bader's analysis of the density", "program": "our DFT code", "known_error": "In our tests on over 100 crystals, our DFT code's and VASP's mean charges of an element differed by 0.01 e in the median, and by about 0.3 e at most, in perchlorates, where our DFT code's match a calculation with all the electrons."}, "notes": ["Sites are numbered by element in the order of the structure's list, and are given only where an element's atoms differ by 0.05 e or more.", "A Bader charge is not an oxidation state: in a salt it's usually smaller, and in an alloy it also counts how the atoms share the space.", "Our own script averages the atoms' charges, and gives any maximum of the density on a bond between two like atoms of a non-metal or metalloid to those atoms.", "The values leave out spin–orbit coupling.", "The remaining notes are on the crystal's structure and ground state.", "Without spin–orbit coupling, a narrow gap in r²SCAN+rVV10 of a compound of Sb, Te, Hg or Tl can be too wide as well as too narrow."], "values": {"mean_charges_e": {"K": 0.82, "Th": 2.23, "Sb": 1.0, "Se": -0.84}, "charges_of_unlike_sites_e": {"Se1": -0.8, "Se2": -0.79, "Se3": -0.83, "Se4": -0.99, "Se5": -0.98, "Se6": -0.65}, "mean_basin_volumes_Å3": {"K": 20.8, "Th": 21.1, "Sb": 23.8, "Se": 30.9}}, "structure": {"cell": {"a": 4.276, "b": 15.122, "c": 17.005, "beta": 92.5}, "sites": [["K", "4e", 0.2363, 0.2135, 0.327], ["Th", "4e", 0.1993, 0.129, 0.5914], ["Sb", "4e", 0.2252, 0.6259, 0.4744], ["Sb", "4e", 0.2504, 0.5247, 0.7026], ["Se", "4e", 0.1636, 0.5319, 0.1988], ["Se", "4e", 0.18, 0.0831, 0.9079], ["Se", "4e", 0.2287, 0.1708, 0.1274], ["Se", "4e", 0.2877, 0.6725, 0.7873], ["Se", "4e", 0.2881, 0.7067, 0.0171], ["Se", "4e", 0.32, 0.014, 0.4409]], "relaxed_in": "r²SCAN+rVV10", "starting_structure": "a calculated one from the Materials Project"}, "ground_state": {"method": "r²SCAN+rVV10", "program": "our DFT code", "energy_above_hull_meV_per_atom": 0, "magnetic_order": "none"}, "run_times": {"this_property": ["Our DFT code, r²SCAN+rVV10 single point with Bader charges (40 atoms, 40 k-points): 1.7 min on 16 vCPUs (Intel Xeon)."]}}